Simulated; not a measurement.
{"formula": "Y2IrAg", "space_group": "Fm-3m", "property": "optical response and colour of a metal", "method": {"name": "r²SCAN", "program": "dft", "known_error": "In our tests on 21 metals, its reflectance near 633 nm missed the measured one by 4 percentage points in the median, but by 19 to 28 in copper, TiN and AuAl₂, and in an earlier test by 38 in VN."}, "notes": ["The spectrum is that of independent particles, without local fields or spin–orbit coupling. The free electrons' damping isn't calculated, but taken as 0.1 eV. The transitions between bands are smeared by 0.1 eV, and their lifetimes, which would smooth peaks and dips, are left out.", "A reflectance is a flat surface's at normal incidence, and the colour is that of its mirror reflection in daylight. They and ε are means over polarisations. The film is free-standing and has that mean ε, and the sunlight is AM1.5G. The sphere is far smaller than the wavelength, and a value for a range is a mean over photon energy.", "r²SCAN puts the filled d bands of Ag too high, so any transitions from them begin too low, in a true metal by some tenths of an eV.", "The lowest plasmon is taken as the first energy at which ε₁ rises through zero with an ε₂ under 2, or under 5 if that zero is sharp. The strongest peak of energy loss can lie far higher. Over 8 eV ε₁ often grazes zero, so the plasmon can be many eV wide, and another zero could have counted. Its energy hasn't been tested against measurement."], "structure": {"cell": {"a": 7.007}, "sites": [["Y", "8c", 0.25, 0.25, 0.25], ["Ir", "4a", 0, 0, 0], ["Ag", "4b", 0.5, 0.5, 0.5]], "relaxed_in": "r²SCAN", "starting_structure": "a calculated one from the Open Quantum Materials Database"}, "values": {"unscreened_plasma_energy_of_free_electrons_eV": 4.96, "lowest_plasmon_eV": 10.35, "interband_onset_eV": null, "reflectance_percent": {"450 nm": 38, "550 nm": 39, "633 nm": 44, "650 nm": 45}, "permittivity_at_633_nm": {"ε1": -0.6, "ε2": 10}, "interband_ε2": {"0.5 eV": 49, "0.75 eV": 58, "1 eV": 21, "1.25 eV": 9.6, "1.5 eV": 8.0, "2 eV": 9.7, "3 eV": 9.3, "5 eV": 15}, "plasmonic_quality_−ε1/ε2_at_633_nm": 0.06, "colour_CIELAB": {"L*": 70, "a*": 1, "b*": 2, "C*": 3}, "sunlight_absorbed_by_an_opaque_piece_percent": 43, "daylight_through_a_10_nm_film_percent": 41, "absorption_of_a_small_sphere_in_water_um2_per_um3": {"400 to 700 nm": 22, "700 to 1350 nm": 9.5}, "mean_interband_ε2_from_800_to_2500_nm": 27}, "ground_state": {"method": "r²SCAN", "program": "dft", "energy_above_hull_meV_per_atom": 15, "magnetic_order": "none"}, "notes_on_the_results": {"notes": ["The mean ε₁ first rises through zero at 2.06 eV, but with an ε₂ of 9.8 that is too damped to count as a plasmon. The lowest zero that is sharp, or has little loss, is the plasmon at 10.35 eV.", "Up to 8 eV, the mean ε₂ of the transitions between bands has local peaks of 11 at 2.4 eV and 15 at 5.0 eV. It is already over 1 at 0.3 eV, the lowest energy that is looked at, so no onset is given. A clear window, in which it stays under 1 just above the plasmon, is looked for only where the plasmon lies under 5 eV.", "Between 0.5 and 5 eV, a small sphere of it in water absorbs with its most prominent peak at 4.20 eV, where its cross-section for each volume is 34 μm² per μm³ and ε is 2.7 + 8.9i. The sphere's plasmon needs ε₁ near −3.5 and a small ε₂."]}, "run_times": {"this_property": ["r²SCAN single point with independent-particle optics (4 atoms, 9×9×9 k-mesh, 71 bands, k·p interpolation between the k-points): 22 s on 4 vCPUs (AMD EPYC)."]}}